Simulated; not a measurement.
{"formula": "MgGeN2", "space_group": "Cm", "property": "point defect", "of": {"defect": "O on N's site", "site": ["N", "2a", 0.4428, 0, 0.7956]}, "method": {"name": "HSE06 supercell at one k-point, with the atoms held where r²SCAN left them after a search in PBEsol, and corrected for its size", "program": "VASP 6.6.1, with our DFT code for the band gap and the permittivities, and pydefect 0.10.1 for the correction"}, "notes": ["Only the nearest neighbours are listed, so longer bonds may be left out.", "The remaining notes are on the crystal's structure and ground state.", "The gap in r²SCAN is typically 20 to 30% too narrow, by our tests."], "caution": "Some of these results are doubtful; see the notes after them.", "values": {"host_band_gap_eV": 2.76, "stable_charges": [1, 0], "transition_levels": [{"charges": "+1/0", "above_valence_band_eV": 2.72, "below_conduction_band_eV": 0.04, "kind": "shallow donor"}]}, "structure": {"cell": {"a": 10.547, "b": 3.149, "c": 5.738, "beta": 98.56}, "sites": [["Mg", "2a", 0, 0, 0], ["Mg", "2a", 0.2491, 0, 0.7536], ["Ge", "2a", 0.4955, 0, 0.5144], ["Ge", "2a", 0.7463, 0, 0.2661], ["N", "2a", 0.2004, 0, 0.0944], ["N", "2a", 0.4428, 0, 0.7956], ["N", "2a", 0.6728, 0, 0.5405], ["N", "2a", 0.9296, 0, 0.3325]], "relaxed_in": "r²SCAN", "starting_structure": "a calculated one from the Alexandria database"}, "ground_state": {"method": "r²SCAN", "program": "our DFT code", "energy_above_hull_meV_per_atom": 99, "magnetic_order": "none"}, "notes_on_the_results": {"notes": ["Charges from +1 to −1 were calculated, in a supercell of 80 atoms whose images lie 10.5 Å apart. There, at one mean-value k-point, away from Γ, VASP relaxed 13 defect structures with PBEsol, and then, with r²SCAN, the best at each charge that the defect held. A relaxation stops, often at its first step in the second functional, once it is predicted to gain under 4 meV more in the first or 8 meV in the second, and that gain is counted. One that runs out of steps may have up to 50 meV left. The size correction (after Kumagai and Oba) uses a static permittivity of 7.8 to 10.1 by axis. Of three sites it is on the one that is lowest at a charge of +1, by 0.94 and 1.16 eV in PBEsol. Its other charges were started only there, and on another site its levels may differ. Of the four sites that N has, only three were calculated.", "VASP then ran HSE06 on two of the defect's structures and on the perfect cell, with the atoms held. Those are the states that were stable in r²SCAN or might become so, and the hybrid hasn't tested any other charge. The valence-band top is the perfect cell's highest level, moved by r²SCAN's step from its k-point to the true top, and the gap of 2.8 eV is HSE06's by our DFT code.", "As the Fermi level rises through the gap, the defect's charge goes from +1 to 0. (+1/0) is shallow: no deeper state of its electron was found, and a hydrogen-like model with a calculated band mass of 0.24 free-electron masses binds it by roughly 0.041 eV. No negative state was found to be stable in the gap.", "Counting from the valence-band top, the study from r²SCAN's energies, in the same gap, has (+1/0) shallow, about 0.041 eV from the conduction-band bottom by a hydrogen-like model.", "At a charge of +1, it has 1 Ge at 1.86 Å and 3 Mg at 2.03 Å, where N had 1 Ge at 1.78 Å and 3 Mg at 2.01 Å.", "In HSE06 some of the charge is in a band at a charge of 0, so that state is left out.", "These further numbers aren't settled. A state at a charge of 0 isn't counted, since some of the charge is in a band. If it is counted, then by HSE06's own states, at +1 and 0, (+1/0) lies 0.42 eV inside the conduction band. The energy of so spread an electron depends on the cell. At its one k-point, the perfect crystal's lowest empty level lies 0.86 eV above the conduction-band bottom, and the electron gains up to 0.14 eV by exchange with itself.", "A shallow level's depth isn't the hybrid's own, since the model takes its mass and permittivity from the study in r²SCAN. HSE06 often makes so wide a gap too narrow, by a few tenths of an eV or, in the widest, by over 2 eV, so levels may lie further from one edge or both than is given, and one just inside the true gap may be missed.", "The remaining notes are on the crystal's structure and ground state.", "The crystal lies 99 meV per atom above another structure of this formula, one from the Materials Project in space group Pna2_1."], "on_the_method": {"known_error": "Twenty donors' levels were 0.13 eV from measured ones on average, but the eight deeper than 0.1 eV were 0.3 off and the worst 1.2."}}, "run_times": {"this_property": ["Our DFT code, r²SCAN single point (8 atoms, 96 k-points): 9 s on 4 vCPUs (Intel Xeon).", "Our DFT code, HSE06 single point with band energies (8 atoms, 96 k-points, bands at 2 k-points): 14 min on 16 vCPUs (Intel Xeon).", "Our DFT code, r²SCAN single point with band energies (8 atoms, 225 k-points, bands at 4 k-points): 12 s on 4 vCPUs (Intel Xeon).", "Our DFT code, r²SCAN DFPT Γ-point phonons, permittivity and Born charges with their ground state (8 atoms, 160 k-points, further k-points of its own for the field's response): 42 s on 16 vCPUs (Intel Xeon).", "pydefect, finite-size charge corrections, 16 runs: 2 to 3 s each on 4 vCPUs (AMD EPYC), summing to 33 s.", "Its runs, timed or not, include those on the perfect crystal, and the semilocal search for the defect's structures."]}}